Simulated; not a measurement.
{"formula": "CrP2", "space_group": "C2/m", "property": "Seebeck coefficient against doping and temperature", "of": {"carriers": "holes"}, "method": {"name": "Boltzmann equation at a constant relaxation time, on r²SCAN's bands with spin–orbit coupling", "program": "The DFT code and BoltzTraP2 26.3.1", "known_error": "In our tests on six undoped semimetals at 300 K, it had the wrong sign in four, and missed the measured coefficients by 9 to 177 μV/K. In later tests with the DFT code on ScAs and WSi₂, whose bands overlap by over 1 eV, it had the right signs, and missed their small coefficients by up to 7 μV/K. Our only test on a doped crystal whose bands overlap by over 0.1 eV in r²SCAN was Cu₃SbSe₄, which is really a semiconductor, and there it missed measured coefficients by up to 340 μV/K."}, "notes": ["Each mass is that of one parabolic band with as many holes and the same conductivity or Seebeck coefficient. Those are of the holes alone, and count the undoped crystal's own among them.", "The values without an axis are for grains of all orientations side by side. In so low a symmetry the axes are the conductivity's principal ones, which are found anew at each doping and temperature.", "While one sign of carrier conducts, the coefficient depends on how the relaxation time changes with energy, and not on its length. The second set of values has scattering in proportion to the density of states, which in doped crystals missed measurements by more, nearly always falling short, and sometimes had the wrong sign. Among undoped semimetals it had the measured sign in CoSi, NbP, NbAs, TaAs and ScAs, but on r²SCAN's bands not in Fe₂VAl.", "Doping only moves the Fermi level in the static crystal's bands, which is crude at 10²¹ per cm³. Phonon drag and polarons are left out, and whether the crystal can be so doped or so heated isn't calculated.", "The remaining notes are on the crystal's structure and ground state.", "The measured crystal that matches it was made under high pressure, and may be only metastable at normal pressure.", "A real form can lie above another if it is made at high pressure or temperature. DFT can also misrank two forms, as r²SCAN puts rutile above anatase, and hcp Co above bcc.", "r²SCAN puts the magnetic metals Cr, Fe and Co too low in energy beside many of their compounds, so one that has been made can seem unstable, most of all where that element is among its competing phases."], "caution": "Some of these results are doubtful; see the notes after them.", "structure": {"cell": {"a": 8.132, "b": 3.008, "c": 7.054, "beta": 119.44}, "sites": [["Cr", "4i", 0.1578, 0, 0.2047], ["P", "4i", 0.1447, 0, 0.5289], ["P", "4i", 0.3985, 0, 0.0963]], "relaxed_in": "r²SCAN", "starting_structure": "a measured one from the Crystallography Open Database"}, "values": {"net_doping_per_cm3": [1e+18, 1e+19, 1e+20, 1e+21], "seebeck_coefficient_microvolt_per_K": {"300 K": [11, 11, 10, 8], "600 K": [17, 17, 17, 15], "900 K": [16, 16, 16, 17]}, "seebeck_coefficient_with_scattering_by_density_of_states_microvolt_per_K": {"300 K": [7, 7, 7, 2], "600 K": [6, 6, 6, 1], "900 K": [1, 1, 1, -4]}, "seebeck_coefficient_by_axis_microvolt_per_K": {"best conducting": {"300 K": [14, 14, 14, 11], "600 K": [24, 24, 24, 21], "900 K": [25, 25, 26, 26]}, "second": {"300 K": [-4, -4, -5, -7], "600 K": [-9, -9, -9, -12], "900 K": [-13, -13, -13, -16]}, "third": {"300 K": [15, 15, 15, 11], "600 K": [23, 23, 23, 20], "900 K": [17, 17, 18, 20]}}, "conductivity_over_relaxation_time_1e18_per_ohm_m_s": {"300 K": [98, 98, 99, 110], "600 K": [97, 97, 98, 100], "900 K": [98, 98, 98, 100]}, "conductivity_over_relaxation_time_by_axis_1e18_per_ohm_m_s": {"best conducting": {"300 K": [190, 190, 190, 210], "600 K": [190, 190, 190, 200], "900 K": [190, 190, 190, 200]}, "second": {"300 K": [61, 61, 61, 58], "600 K": [60, 60, 60, 58], "900 K": [60, 60, 60, 58]}, "third": {"300 K": [47, 47, 47, 52], "600 K": [46, 46, 47, 51], "900 K": [47, 47, 47, 50]}}, "undoped_seebeck_coefficient_microvolt_per_K": {"300 K": 11, "600 K": 17, "900 K": 16}, "undoped_seebeck_coefficient_with_scattering_by_density_of_states_microvolt_per_K": {"300 K": 7, "600 K": 6, "900 K": 1}, "undoped_seebeck_coefficient_by_axis_microvolt_per_K": {"best conducting": {"300 K": 14, "600 K": 24, "900 K": 25}, "second": {"300 K": -4, "600 K": -9, "900 K": -13}, "third": {"300 K": 15, "600 K": 23, "900 K": 17}}, "undoped_conductivity_over_relaxation_time_1e18_per_ohm_m_s": {"300 K": 98, "600 K": 97, "900 K": 98}, "undoped_conductivity_over_relaxation_time_by_axis_1e18_per_ohm_m_s": {"best conducting": {"300 K": 190, "600 K": 190, "900 K": 190}, "second": {"300 K": 61, "600 K": 60, "900 K": 60}, "third": {"300 K": 47, "600 K": 46, "900 K": 47}}, "undoped_carriers_of_each_sign_per_cm3": {"300 K": 1.6e+21, "600 K": 1.7e+21, "900 K": 1.8e+21}, "fermi_level_below_the_valence_band_top_eV": {"300 K": [0.22, 0.22, 0.22, 0.28], "600 K": [0.21, 0.21, 0.22, 0.27], "900 K": [0.21, 0.21, 0.21, 0.27]}, "conductivity_mass_in_electron_masses": {"300 K": [0.96, 0.96, 0.97, 1.1], "600 K": [1.0, 1.0, 1.0, 1.1], "900 K": [1.1, 1.1, 1.1, 1.2]}, "seebeck_mass_in_electron_masses": {"300 K": [1.8, 1.8, 1.7, 1.5], "600 K": [1.7, 1.7, 1.7, 1.6], "900 K": [1.7, 1.7, 1.7, 1.6]}, "highest_power_factor_over_relaxation_time_1e10_W_per_m_K2_s": {"300 K": 1.1, "600 K": 2.8, "900 K": 3.0}, "doping_at_that_power_factor_per_cm3": {"300 K": 1e+17, "600 K": 5e+19, "900 K": 8e+20}, "seebeck_coefficient_at_that_power_factor_microvolt_per_K": {"300 K": 11, "600 K": 17, "900 K": 17}, "overlap_of_these_bands_eV": 0.75}, "ground_state": {"method": "r²SCAN", "program": "dft", "energy_above_hull_meV_per_atom": 79, "magnetic_order": "none"}, "notes_on_the_results": {"notes": ["The undoped crystal's own electrons and holes change the coefficient by 10 μV/K or more up to 10²¹ per cm³ at 300 K, up to 10²¹ at 600 K and up to 10²¹ at 900 K, and the second set's often at heavier doping and lower temperature too. Those values hang on the overlap, and on giving electrons and holes the same relaxation time. r²SCAN can close a real gap. HSE06 gives these bands no gap.", "The bands have an overlap of 0.75 eV, against an overlap of 0.75 eV without spin–orbit coupling. A narrow gap or an overlap can change much with the method, and these results with it.", "Within 0.3 eV of their top, the valence bands have maxima at the zone-boundary point k = (0.5, 0.5, 0) (2 valleys). Here k is in the reciprocal axes of the conventional cell. Valleys with a barrier of under 15 meV between them count as one.", "BoltzTraP2 interpolated the bands from 664 k-points that symmetry leaves distinct, and misses further points in and around the overlap by about 3 meV.", "If the real crystal has a gap, even HSE06 may leave it too narrow or closed, since the structure was relaxed without one, which can move the bonds that set it.", "The undoped values hang on the overlap, and the coefficient above all on the assumption that electrons and holes have the same relaxation time.", "The highest power factor is sought among the dopings of 10¹⁷ to 10²¹ per cm³ that give the coefficient the carriers' own sign, and leave the Fermi level within 0.5 eV of the overlap. At 300 K it is still rising at one of those limits. At 300, 600 and 900 K its coefficient is under 100 μV/K in size, so the carriers' own conduction of heat would leave a poor thermoelectric.", "The remaining notes are on the crystal's structure and ground state.", "Another structure of this formula, one built by analogy with a form of CrSb₂, in space group Pnnm, lies 68 meV per atom below the crystal."]}, "run_times": {"this_property": ["r²SCAN+SOC single point with band energies, 3 runs (6 atoms, 800 k-points): from 16 s (bands at 134 k-points) to 19 s (bands at 265 k-points) on 16 vCPUs (AMD EPYC), summing to 54 s.", "BoltzTraP2, band interpolation and Boltzmann transport (6 atoms, 9 bands, 664 irreducible k-points): 15 s on 4 vCPUs (AMD EPYC).", "BoltzTraP2, band interpolation and search for valleys (6 atoms, 9 bands, 664 irreducible k-points): 7 s on 4 vCPUs (AMD EPYC).", "Together these used 16 vCPU-minutes."]}}